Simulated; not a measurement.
{"formula": "PbMn2I6", "space_group": "C2/m", "property": "refractive index and optical absorption", "method": {"name": "r²SCAN+U+rVV10 by independent particles, moved to HSE06's gap, without excitons, local fields, phonons or spin–orbit coupling", "program": "dft", "known_error": "We have no test on magnets, and in our tests on 54 other crystals with direct gaps over 1.2 eV, it missed the refractive index measured below the gap by 3% on average."}, "notes": ["Spin–orbit coupling, which is left out, narrows the band gap by an estimated 0.50 eV, and may move the onsets by as much. A solar cell's efficiency could be far from this one.", "The onsets share the error of HSE06's gap. In our tests on 44 magnetic insulators of 3d metals, HSE06 missed the measured gap, mostly an edge of absorption, by 0.7 eV on average, and was usually too wide.", "The remaining notes are on the crystal's structure and ground state.", "In our tests on five chlorides and bromides, the gap in r²SCAN with a U was up to 1.5 eV too narrow.", "With spin–orbit coupling a gap in r²SCAN+U+rVV10 is usually too narrow, so it needn't be nearer the real one than the gap without.", "r²SCAN+U+rVV10 can choose the wrong magnetic order, or give one to a crystal that really has none."], "caution": "The crystal's structure or ground state is in some doubt; see the notes after the results.", "structure": {"cell": {"a": 18.371, "b": 4.25, "c": 8.753, "beta": 102.01}, "sites": [["Pb", "2a", 0, 0, 0], ["Mn", "4i", 0.3306, 0, 0.6588], ["I", "4i", 0.1775, 0, 0.1118], ["I", "4i", 0.1685, 0, 0.5738], ["I", "4i", 0.4934, 0, 0.7248]], "relaxed_in": "r²SCAN+U+rVV10 (U = 1.7 eV on Mn)", "starting_structure": "a guess, made by putting other elements into another crystal's structure, and relaxing or resizing it with learned potentials"}, "values": {"refractive_index_at_long_wavelengths": 2.28, "electronic_permittivity": 5.2, "refractive_index_at_589_nm": 2.41, "refractive_index_at_589_nm_by_polarisation": {"at 30° from a": 2.34, "along b": 2.41, "at 42° from c": 2.48}, "birefringence_at_long_wavelengths": 0.111, "birefringence_at_589_nm": 0.142, "abbe_number": 13, "onset_of_direct_absorption_at_1_per_μm_eV": 3.75, "onset_above_band_gap_eV": 0.44, "onset_of_direct_absorption_at_10_per_μm_eV": 3.88, "direct_absorption_at_589_nm_per_μm": 0, "efficiency_of_an_ideal_solar_cell_0.5_μm_thick_by_direct_absorption_percent": 0.5}, "ground_state": {"method": "r²SCAN+U+rVV10", "program": "dft", "energy_above_hull_meV_per_atom": 15, "magnetic_order": "antiferromagnetic"}, "notes_on_the_results": {"notes": ["Every transition is moved up by 0.40 eV, which makes the least direct gap 3.44 eV, as in HSE06. The band gap in HSE06 is 3.30 eV, and without phonons nothing is absorbed between the two.", "The transition across r²SCAN+U+rVV10's least direct gap is forbidden or nearly so: its Kane energy 2|p|²/m is under 0.01 eV. The first transition at that point whose mean Kane energy is 1 eV or more lies 0.43 eV higher.", "Direct absorption that is under 1 per μm, but can still matter in a thick piece, begins at the least direct gap of 3.44 eV.", "The polarisations' onsets lie close together: their spread, from where one reaches 1 per μm to where all do, is 0.06 eV.", "Up to 10 eV, the mean ε₂, smoothed by 0.1 eV, has peaks of 9.1 at 5.3 eV and 5.6 at 7.0 eV.", "In a magnet one shift for all transitions is crude, and those within an ion's own shell, which colour many such crystals, are missing. Local fields would lower the index and the absorption most for light polarised perpendicular to its layers. In our tests on four layered semiconductors, that index less the one within the layers was 0.2 to 0.6 too high, so a large birefringence may be half the real one, and a small one many times too small or of the wrong sign. If p, d or f levels of Pb and I form a band edge, spin–orbit coupling mixes them, which can brighten a weak or forbidden transition, though not one that parity forbids.", "The remaining notes are on the crystal's structure and ground state.", "The ground state's band edges weren't searched for again with spin–orbit coupling, so its gap with that may be too wide."]}, "run_times": {"this_property": ["HSE06 single point with band energies (18 atoms, 15 k-points, bands at 11 k-points, spin-polarised): 1.9 min on 32 vCPUs (Intel Xeon).", "PBEsol+U single point (18 atoms, 6 k-points, spin-polarised): 11 s on 4 vCPUs (Intel Xeon).", "HSE06 single point (18 atoms, 15 k-points, spin-polarised): 58 s on 32 vCPUs (Intel Xeon).", "r²SCAN+U+rVV10 single point with independent-particle optics (18 atoms, 72 k-points, 279 bands, k·p interpolation between the k-points, spin-polarised): 4.6 min on 16 vCPUs (Intel Xeon).", "r²SCAN+U+rVV10 single point with independent-particle optics (18 atoms, 72 k-points, 1 k-point for the optics, 65 empty bands, spin-polarised): 2.8 min on 16 vCPUs (Intel Xeon).", "Together these used 3.5 vCPU-hours."]}}